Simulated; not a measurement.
{"property": "binding of a point defect to a dislocation", "host": "BP", "host_structure": "zinc-blende", "dislocation": "30° Shockley partial", "burgers_vector": "1/6⟨112⟩, 1.85 Å long", "line": "⟨110⟩", "glide_plane": "{111}", "core": "B core", "form": "glide set, with its core atoms paired along the line", "defect": "N in place of P", "series": ["Substitutes for P, and its vacancy, at the 30° Shockley partial (B core) in BP, by defect", "N in place of P at the dislocations of BP, by dislocation"], "definition": "The defect's energy in the perfect crystal less that at its best place found at the core, each over the same cell without it, so that a positive value means attraction. The defect is defined by the atoms added and removed, and may take any shape. The main value has the Fermi level at the middle of each method's own gap, and on each side the charge that HSE06 makes stable there, among those found. The cores' own bands keep their filling.", "cell": "A periodic cell of 576 atoms, 12.8 Å long along the line, has two straight dislocations of opposite sign, joined by a ribbon of intrinsic stacking fault. Each lies 15 Å from the nearest other, and the cell was strained to cancel its mean stress, except along the line. The two cores are chemically unlike, and can carry opposite charges, which shifts each one's electrostatic potential. One dislocation takes the defect.", "method": "Plane-wave PAW DFT in our DFT code, at 0 K, with no vibrations or spin–orbit coupling. Every run has a cutoff of 330 eV (the middle of its fade, and below the program's default for many elements) and Gaussian smearing of 0.01 eV. r²SCAN relaxed the structures, at its own lattice. The values in HSE06 and a dielectric-dependent r²SCAN hybrid (11.4% exact exchange, which is 1/ε∞ in r²SCAN) are single points on those. Each supercell's energy follows our DFT code's search for lower electronic states, magnetic ones included. The reference is a perfect supercell of 576 atoms with the same length along the line. Forces are under 0.02 eV/Å, at the k-point (¼, ¼, ¼). Charged cells have Kumagai and Oba's correction, with r²SCAN's static permittivity (a mean of 8.8), and the two cells are aligned by the potential at the atoms farthest from the cores. A charge counts only where our own test finds its carriers bound to the defect, and not spread through the cell or along a core. A carrier that only a hybrid's own relaxation would trap is missed.", "search": "At the core the learned potential PET-MAD made 68 relaxations, from unlike sites and from random leaps. At each charge of the main search another learned potential relaxed 48 starts. DFT relaxed 21 structures: the lowest of those and some sites picked for their strain or bonding, and at other charges its own lowest and some with a bond opened. The perfect crystal was searched likewise, with 4 in DFT.", "known_errors": "This kind of calculation missed its small check against measurements. In Si, r²SCAN binds neutral O 44% and neutral B 90% more strongly than measured, and neutral Au 53% more weakly, though measurements average over sites. A weaker check of sites, mostly against images of nitride alloys, passed with 9 of 10: in eight cases in GaN, AlN and diamond (four from one experiment) r²SCAN puts the solute on the observed side of the core, as its size alone would, and in GaN it picks the dislocation that gathers more Al, but not the one that gathers more Mg. Binding energies in other hosts, and the charge levels, are unchecked. In 15 repeats, a cell with 1.8 times the atoms changed r²SCAN's binding by 0.025 eV (3%) on average, and by up to 0.08 eV (20%) for a charged dopant in GaAs. In 5, a longer line changed it by 0.016 eV (1%) on average. In 29 random cases, two searches from different seeds, one twice as wide and neither with exchanges of atoms, gave main values within 0.05 eV in 25. For a vacancy and an interstitial in SiC they differed by 0.6 and 0.7 eV (19 and 66%). In 6 cases the energy at some charge differed by over 0.1 eV, so the other charges and the levels are less sure. On 67 bindings in 14 semiconductors, r²SCAN in VASP differed by 0.024 eV (2%) on average, and at most by 0.18 eV (43%), for Cu in InP. That leaves out five in which VASP ended in another spin state, and those in which it gave no value. In 58 tests of r²SCAN, PBEsol and RPBE on small cells, these settings gave forces within 0.5% of those at 600 eV with the default cores.", "charge": {"at_the_core": 0, "in_the_perfect_crystal": 0}, "binding_energy_eV": {"r²SCAN": 0.62, "HSE06": 0.65, "dielectric-dependent r²SCAN hybrid": 0.64}, "by_charge": {"+2": {"r²SCAN at the core": "4 B at 1.52–1.82 Å, 0.0 μB, but not stable while the clean core is neutral, so the core itself may hold these carriers", "r²SCAN in the perfect crystal": "leaves holes in a band"}, "+1": {"r²SCAN at the core": "4 B at 1.56–1.81 Å, 1.0 μB, but not stable while the clean core is neutral, so the core itself may hold these carriers", "r²SCAN in the perfect crystal": "not calculated"}, "0": {"r²SCAN at the core": "4 B at 1.64–1.71 Å, 0.0 μB", "r²SCAN in the perfect crystal": "4 B at 1.70–1.71 Å, 0.0 μB", "binding_eV": {"r²SCAN": 0.62, "HSE06": 0.65}}, "−2": {"r²SCAN at the core": "changes the other dislocation's bonds, probably by passing carriers to it", "r²SCAN in the perfect crystal": "leaves electrons in a band"}}, "charge_levels": {"about": "Transitions between the charges that count, in eV above the perfect crystal's valence edge, so with no shallow, hydrogen-like ones. HSE06 has only the charges that r²SCAN makes stable in or near its gap, at the core or in the crystal. The core's are given only within the window in which the clean core stays neutral, as judged by the clean array's bands and by opening a bond to trap two carriers.", "r²SCAN": {"crystal's_gap": 1.42, "in_the_perfect_crystal": "none found", "window": [0.15, 1.15], "at_the_core": "none found", "binding_eV_with_the_Fermi_level_at_the_window's_ends": [0.62, 0.62]}, "HSE06": {"crystal's_gap": 1.96, "in_the_perfect_crystal": "none found", "window": [0.16, 1.69], "at_the_core": "none found", "binding_eV_with_the_Fermi_level_at_the_window's_ends": [0.65, 0.65]}}, "by_place": {"about": "r²SCAN's binding at each unlike place that it relaxed, with the charge 0 there and in the perfect crystal.", "columns": ["x from the core's middle (Å)", "y", "the clean site's volume (% over the crystal's)", "nearest atoms", "binding (eV)"], "rows": [[-0.8, 5.1, -3.7, "4 B at 1.64–1.71 Å", 0.62], [0.1, 2.5, -0.3, "4 B at 1.66–1.70 Å", 0.48], [0.1, 2.5, -0.1, "4 B at 1.63–1.79 Å", 0.47], [-1.6, -0.2, -0.5, "4 B at 1.64–1.75 Å", 0.41], [6.6, 7.6, 0.0, "4 B at 1.70–1.71 Å", 0.0, "between the dislocations"], [-0.2, -2.9, 5.3, "3 B at 1.55–1.62 Å", -0.49], [1.8, -0.2, 11.2, "4 B at 1.69–1.84 Å", -0.52]]}, "structures_in_r²SCAN": {"about": "Of the main states. Atoms are given in Å from the guest, with z along the line, and at the core y normal to {111}. The crystal's nearest neighbours are 1.96 Å apart. A Löwdin charge depends on its basis, and suits only a comparison of the two places.", "clean_core": {"period_ang": 6.42, "in_6.42_ang_of_line": {"rings_of_3_4_5_or_7_atoms": {"5": 3}, "atoms_without_their_four_usual_neighbours": {"B bonded to 1 B and 3 P": 2}}, "shortest_and_longest_bonds_ang": {"B–P": [1.9, 2.07], "B–B": [1.89, 1.89]}, "least_and_greatest_bond_angle_deg": [88, 128]}, "at_the_core": {"ang_from_the_core's_middle": 5.2, "side": "the extra half-plane's (compressed)", "clean_site's_Voronoi_volume_percent_over_the_crystal's": -3.7, "clean_site's_neighbours": {"B": 4}, "nearest_atoms": "4 B at 1.64–1.71 Å", "ang_off_its_site": 0.01, "host_atoms_that_moved_over_0.3_bonds": 0, "Lowdin_charge_e": -0.28, "moment_added_to_the_cell_muB": 0.0, "atoms": ["N 0.00 0.00 0.00", "B 0.02 -1.64 0.01", "B -0.79 0.52 -1.37", "B 1.61 0.53 -0.07", "B -0.79 0.52 1.43", "P -2.69 -0.09 -1.46", "P -0.90 2.50 -1.54", "P 2.72 -0.04 1.47", "P 1.81 2.51 -0.07", "P -0.90 2.50 1.59", "P 0.93 -2.55 1.49", "P 0.91 -2.54 -1.54", "P -1.76 -2.61 0.14", "P 0.04 -0.08 3.15", "P 0.04 -0.08 -3.15", "P -2.69 -0.09 1.67", "P 2.71 -0.04 -1.69"]}, "in_the_perfect_crystal": {"nearest_atoms": "4 B at 1.70–1.71 Å", "ang_off_its_site": 0.0, "host_atoms_that_moved_over_0.3_bonds": 0, "Lowdin_charge_e": -0.29, "moment_added_to_the_cell_muB": 0.0, "relaxation_volume_from_the_cell's_pressure_ang3": -12.7, "atoms": ["N 0.00 0.00 0.00", "B 0.00 -1.70 0.00", "B 1.61 0.57 0.00", "B -0.80 0.57 -1.40", "B -0.80 0.57 1.40", "P 0.91 -2.56 1.58", "P 0.91 -2.56 -1.58", "P 2.71 -0.01 1.58", "P 2.71 -0.01 -1.58", "P 1.80 2.58 0.00", "P -1.83 -2.56 0.00", "P -0.90 2.57 -1.56", "P -2.73 -0.01 -1.56", "P -0.90 2.57 1.56", "P -2.73 -0.01 1.56", "P 0.01 -0.01 3.15", "P 0.01 -0.01 -3.15"]}}, "run_times": ["r²SCAN relaxation of the host alone in the dipole's cell, with a search for lower electronic states, in our DFT code (576 atoms): 23 s on one H100.", "a search of a defect's sites and shapes, with the learned potential PET-MAD, 2 runs (576 atoms): 224 to 289 s each on 16 vCPUs (AMD EPYC).", "r²SCAN relaxation of the defect in the dipole's cell, with a search for lower electronic states, in our DFT code, 21 runs (576 atoms): 19 to 42 s each on one H100.", "relaxations with a learned potential, and not DFT, 7 runs (576 atoms): 2 to 12 s each on one shared H100.", "r²SCAN relaxation of the host after the guest has left, in the dipole's cell, with a search for lower electronic states, in our DFT code, 2 runs (576 atoms): 25 to 27 s each on one H100.", "HSE06 single point of the defect in the dipole's cell, with a search for lower electronic states, in our DFT code, 3 runs (576 atoms): 33 to 38 s each on one H100.", "HSE06 single point of the host alone in the dipole's cell, with a search for lower electronic states, in our DFT code (576 atoms): 33 s on one H100.", "r²SCAN relaxation of carriers that the clean core traps, in the dipole's cell, with a search for lower electronic states, in our DFT code, 2 runs (576 atoms): 23 to 29 s each on one H100.", "dielectric-dependent r²SCAN hybrid single point of the defect in the dipole's cell, with a search for lower electronic states, in our DFT code (576 atoms): 48 s on one H100.", "dielectric-dependent r²SCAN hybrid single point of the host alone in the dipole's cell, with a search for lower electronic states, in our DFT code (576 atoms): 44 s on one H100.", "r²SCAN relaxation of the host alone in the perfect supercell, with a search for lower electronic states, in our DFT code (576 atoms): 20 s on one H100.", "r²SCAN relaxation of the defect in the perfect supercell, with a search for lower electronic states, in our DFT code, 4 runs (576 atoms): 21 to 24 s each on one H100.", "HSE06 single point of the defect in the perfect supercell, with a search for lower electronic states, in our DFT code (576 atoms): 33 s on one H100.", "HSE06 single point of the host alone in the perfect supercell, with a search for lower electronic states, in our DFT code (576 atoms): 32 s on one H100.", "dielectric-dependent r²SCAN hybrid single point of the defect in the perfect supercell, with a search for lower electronic states, in our DFT code (576 atoms): 43 s on one H100.", "dielectric-dependent r²SCAN hybrid single point of the host alone in the perfect supercell, with a search for lower electronic states, in our DFT code (576 atoms): 41 s on one H100."]}